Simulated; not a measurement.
{"formula": "LaRuIn5", "space_group": "P4/mmm", "property": "Bader charges", "method": {"name": "r²SCAN, with Bader's analysis of the density", "program": "our DFT code", "known_error": "In our tests on over 100 crystals, our DFT code's and VASP's mean charges of an element differed by 0.01 e in the median, and by about 0.3 e at most, in perchlorates, where our DFT code's match a calculation with all the electrons."}, "notes": ["Sites are numbered by element in the order of the structure's list, and are given only where an element's atoms differ by 0.05 e or more.", "A Bader charge is not an oxidation state: in a salt it's usually smaller, and in an alloy it also counts how the atoms share the space.", "Our own script averages the atoms' charges, and gives any maximum of the density on a bond between two like atoms of a non-metal or metalloid to those atoms.", "Electrons between the atoms, as in an electride, count as an atom's unless the density has a maximum there."], "structure": {"cell": {"a": 4.7, "c": 7.691}, "sites": [["La", "1a", 0, 0, 0], ["Ru", "1b", 0, 0, 0.5], ["In", "1c", 0.5, 0.5, 0], ["In", "4i", 0, 0.5, 0.3103]], "relaxed_in": "r²SCAN", "starting_structure": "a calculated one from the Open Quantum Materials Database"}, "values": {"mean_charges_e": {"La": 1.25, "Ru": -0.9, "In": -0.07}, "charges_of_unlike_sites_e": {"In1": -0.51, "In2": 0.04}, "mean_basin_volumes_Å3": {"La": 23.1, "Ru": 22.1, "In": 24.9}}, "ground_state": {"method": "r²SCAN", "program": "our DFT code", "energy_above_hull_meV_per_atom": 3, "magnetic_order": "none"}, "run_times": {"this_property": ["Our DFT code, r²SCAN single point with Bader charges (7 atoms, 512 k-points): 26 s on 4 vCPUs (AMD EPYC)."]}}